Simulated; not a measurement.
{"reaction": "TiH4 + HF → TiH3F + H2", "what": "Exchange of H in titanium tetrahydride with HF, in the gas", "about": "Each species is calculated as one uncharged molecule in vacuum, in its lowest form found, whatever its form in a real solid, liquid or vapour. Molecules are chosen to fill series, and some have never been made.", "series": ["Exchange of H in MH4 with HF, in the gas", "Exchange of X in TiX4 with HF, in the gas", "Exchange of H in TiH4 with a co-reactant, in the gas"], "method": {"program": "The DFT code, in Gaussian basis sets, with all electrons and scalar relativity (X2C).", "structures": "Shapes, conformers and spins were searched with the learned potential OrbMol-v2. The lowest few of each spin were then relaxed in PBE0-D3(BJ), which also gave the harmonic vibrations. That used x2c-TZVPPall on C and H, and the energies' basis on other atoms.", "energies": "Single points on those structures, each with a search for lower electronic states, in x2c-TZVPPall (quadruple zeta from K on) with added diffuse functions, and with no counterpoise correction. Open shells are unrestricted, and so is a singlet where that lowers it. Each species has the spin that is lowest in ωB97M-V, which is the main method. ωB97M(2) is a double hybrid.", "CCSD(T)": "On restricted Hartree–Fock orbitals, in x2c-TZVPPall, plus MP2's change on going to x2c-QZVPPall with added diffuse functions. Hf to Hg instead have cc-pwCVTZ-PP and cc-pwCVQZ-PP, with core potentials. The valence is correlated, with any shells just under it, and the rest is frozen. It isn't extrapolated to a complete basis.", "thermal_terms": "An ideal gas at 1 bar, of rigid rotors with PBE0-D3(BJ)'s unscaled harmonic vibrations. The entropy of modes under about 100 cm⁻¹ is damped by Grimme's formula. Only one conformer counts, so entropies and free energies of floppy molecules are rough. All the methods share these terms, and the spin–orbit shift.", "charges_and_bond_orders": "Intrinsic charges and spin populations come from the DFT code's own form of intrinsic atomic orbitals, and bond orders are Wiberg–Mayer indices in similar orbitals.", "spin_orbit_coupling": "Only degenerate radicals' first-order lowering is counted, from their PBE0 orbitals, or for a free atom from the DFT code's built-in PBE atom."}, "check_against_measurements": "This reaction counts as unchecked, as the check had too few cases like it. On 30 measured exchange enthalpies (nearly all the mean, per ligand, of replacing all of a centre's halides, methyls or hydrides with HF or water), ωB97M-V is off by a mean of 5 kJ/mol (11%), and passes the marks that were set beforehand.", "check_of_the_search": "Of 139 random reactions that were searched again, with 2.5 times the effort and other random starts, 0 of 263 species and 2 of 32 saddles came out over 4 kJ/mol lower. The largest fall in a barrier was 41 kJ/mol (13%). The reaction enthalpies moved by a mean of 0.1 kJ/mol (0.04%). That leaves out 1 whose repeat hadn't ended.", "products_less_reactants": {"enthalpy_at_298_K_kJ_per_mol": {"ωB97M-V": -233.6, "PBE0-D3(BJ)": -232.2, "r²SCAN-D4": -251.4, "ωB97M(2)": -244.0, "CCSD(T)": -236.0}, "agreement": "The 5 values agree on its sign. They span 19 kJ/mol, or 8% of ωB97M-V's.", "its_parts_kJ_per_mol": {"ωB97M-V electronic energy": -229.4, "spin–orbit shift": 0.0, "PBE0-D3(BJ) zero-point energy": -4.8, "heating to 298 K": 0.6}, "PBE0-D3(BJ)_entropy_at_298_K_J_per_mol_K": -10, "ωB97M-V_Gibbs_energy_at_1_bar_kJ_per_mol": {"298 K": -231, "500 K": -229, "700 K": -228}, "D3(BJ)_dispersion's_part_of_PBE0's_value_kJ_per_mol": -0.2}, "barrier": {"path": "One step, in the reactant's spin, in which one molecule of the co-reactant binds to the centre, and passes a hydrogen to the leaving ligand's donor atom. No other mechanism was searched, and one may be faster. Any complex of the two reactants isn't calculated here. Where a Lewis acid meets a base such as NH3 or H2O, the barrier from their complex can be higher by 100 kJ/mol or more.", "no_result": "In 48 tries the learned potential OrbMol-v2 found no saddle point that joins these reactants and products. That doesn't show that there is none."}, "species": [{"species": "TiH4", "name": "titanium tetrahydride", "formula": "H4Ti", "spin": "singlet", "starts_relaxed": {"by the learned potential": 16, "by DFT, until clearly higher": 3}, "in_PBE0-D3(BJ)": {"bonds_to_the_centre": [{"ligand": "H", "count": 4, "distances_Å": {"Ti–H": 1.694}, "bond_order": 0.91, "relaxed_force_constant_N_per_m": 179, "ligand's_intrinsic_charge_e": -0.3}], "angles_degrees": {"H–Ti–H": [109, 110]}, "centre's_charge_e": {"intrinsic": 1.22, "Bader": 1.91}, "dipole_moment_D": 0.01, "highest_filled_level_eV": -8.81, "orbital_gap_eV": 5.99, "zero_point_energy_kJ_per_mol": 58.5, "entropy_at_298_K_J_per_mol_K": 223, "strongest_harmonic_infrared_bands_[cm⁻¹,km/mol]": [[516, 477], [1746, 1404]], "atoms_Å": "Ti 0.000 0.000 0.000; H 1.231 -0.930 -0.698; H 0.522 1.606 0.144; H -0.375 -0.618 1.533; H -1.376 -0.061 -0.985"}}, {"species": "HF", "name": "hydrogen fluoride", "formula": "HF", "smiles": "F", "spin": "singlet"}, {"species": "TiH3F", "name": "fluorotrihydridotitanium", "formula": "H3FTi", "spin": "singlet", "starts_relaxed": {"by the learned potential": 16, "by DFT, until clearly higher": 3}, "in_PBE0-D3(BJ)": {"bonds_to_the_centre": [{"ligand": "H", "count": 3, "distances_Å": {"Ti–H": 1.691}, "bond_order": 0.89, "relaxed_force_constant_N_per_m": 182, "ligand's_intrinsic_charge_e": -0.3}, {"ligand": "F", "count": 1, "distances_Å": {"Ti–F": 1.731}, "bond_order": 0.96, "relaxed_force_constant_N_per_m": 467, "ligand's_intrinsic_charge_e": -0.43}], "angles_degrees": {"F–Ti–H": [109], "H–Ti–H": [110]}, "centre's_charge_e": {"intrinsic": 1.34, "Bader": 2.03}, "dipole_moment_D": 0.67, "highest_filled_level_eV": -9.02, "orbital_gap_eV": 6.1, "zero_point_energy_kJ_per_mol": 52.2, "entropy_at_298_K_J_per_mol_K": 256, "strongest_harmonic_infrared_bands_[cm⁻¹,km/mol]": [[423, 94], [548, 79], [584, 103], [814, 284], [1767, 825]], "atoms_Å": "Ti 0.000 0.000 0.000; H 0.408 -1.641 -0.005; H 0.037 0.606 -1.578; H 1.085 0.859 0.971; F -1.598 0.184 0.639"}}, {"species": "H2", "name": "hydrogen", "formula": "H2", "smiles": "[H][H]", "spin": "singlet"}], "run_times": ["search over shapes, conformers and spins, with the learned potential OrbMol-v2, 4 runs (2 to 5 atoms): 9 to 15 s each on 4 vCPUs (AMD EPYC).", "PBE0-D3(BJ) relaxations and vibrations, in the DFT code, 4 runs (2 to 5 atoms): 3 to 91 s each on 4 vCPUs (AMD EPYC).", "single points in four functionals, with PBE0's charges and bond orders, in the DFT code, 4 runs (2 to 5 atoms): 9 to 52 s each on 4 vCPUs (AMD EPYC).", "CCSD(T) in a triple-zeta basis, and MP2 in a quadruple-zeta one, in the DFT code, 4 runs (2 to 5 atoms): 3 to 15 s each on 4 vCPUs (AMD EPYC).", "search for the saddle point, with the learned potential OrbMol-v2 (7 atoms): 287 s on 4 vCPUs (AMD EPYC)."]}